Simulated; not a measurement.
{"formula": "BiSbTe3", "space_group": "P2/m", "property": "point defect", "of": {"defect": "Mn on Sb's site"}, "method": {"name": "DD-RSH-CAM supercell at one k-point, with the atoms relaxed from where r²SCAN+rVV10 left them after a search in PBEsol, and corrected for its size, with r²SCAN+rVV10's changes of energy in a larger supercell of 100 atoms", "program": "VASP 6.6.1, with our DFT code for the band gap and the permittivities, and pydefect 0.10.1 for the correction", "known_error": "Only four levels of V to Ni in semiconductors were checked, which were 0.5 eV from measured ones on average and up to 1.2; those tests had no larger supercell and no relaxation in the hybrid."}, "notes": ["Those differ slightly, which adds to the error of any difference between the runs, and can by itself fail a check.", "Where Mn has a partly filled d or f shell, its levels are less sure, since its starting structures and spins are r²SCAN's, and a hybrid too can misplace such a shell.", "Only the nearest neighbours are listed, so longer bonds may be left out.", "The remaining notes are on the crystal's structure and ground state.", "The ground state's two gaps alone don't show whether spin–orbit coupling has inverted the bands.", "Without spin–orbit coupling, the gap in r²SCAN+rVV10 of a compound of Pb, Bi or Po can be far wider than the real one, as it is in PbTe and Bi₂Te₃.", "With spin–orbit coupling a gap in r²SCAN+rVV10 is usually too narrow, unless the bands are inverted, so it needn't be nearer the real one than the gap without."], "caution": "Some of these results are doubtful; see the notes after them.", "structure": {"cell": {"a": 7.521, "b": 4.338, "c": 10.715, "beta": 103.49}, "sites": [["Bi", "2m", 0.3964, 0, 0.1946], ["Sb", "2n", 0.1015, 0.5, 0.8087], ["Te", "1a", 0, 0, 0], ["Te", "1e", 0.5, 0.5, 0], ["Te", "2m", 0.207, 0, 0.6467], ["Te", "2n", 0.2762, 0.5, 0.3593]], "relaxed_in": "r²SCAN+rVV10", "starting_structure": "an ordered model of a disordered alloy, made by putting other elements into a structure from the Materials Project or the Crystallography Open Database and relaxing it with the learned potential PET-OMat"}, "values": {"host_band_gap_eV": 0.49, "stable_charges": [0, -1], "further_charges_may_be_stable": true, "transition_levels": [{"charges": "0/-1", "above_valence_band_eV": null, "below_conduction_band_eV": null}]}, "ground_state": {"method": "r²SCAN+rVV10", "program": "our DFT code", "energy_above_hull_meV_per_atom": 0, "magnetic_order": "none"}, "notes_on_the_results": {"notes": ["Charges from +4 to −2 were calculated, in a supercell of 50 atoms whose images lie 11.5 Å apart. There, at one mean-value k-point, away from Γ, VASP relaxed 58 defect structures with PBEsol, and then, with r²SCAN+rVV10, the best at each charge that the defect held. A relaxation stops, often at its first step in the second functional, once it is predicted to gain under 4 meV more in the first or 8 meV in the second, and that gain is counted. One that runs out of steps may have up to 50 meV left. The size correction (after Kumagai and Oba) uses a static permittivity of 23 to 154 by axis, from our DFT code's perturbation theory with r²SCAN. That functional gives this crystal a direct gap of only 0.49 eV, so the permittivity is a rough one, from a coarse k-mesh that avoids the points of high symmetry.", "VASP then relaxed the perfect cell and five of the defect's structures in DD-RSH-CAM, on the same lattice but without dispersion forces. The perfect cell's atoms moved by up to 0.06 Å, which gained 0.08 eV, and the defect's structures were given the same moves beforehand. The valence-band top is the perfect cell's highest level, moved by r²SCAN's step from its k-point to the true top. The gap of 0.49 eV is DD-RSH-CAM's by our DFT code on r²SCAN's structure, plus the 0.01 eV by which relaxing widened it at the cell's k-point. These values leave out spin–orbit coupling, which narrows the ground state's gap by 0.37 eV. DD-RSH-CAM's share of exact exchange falls from 100% at short range to 3% at long range, which is the inverse of the crystal's electronic permittivity, and is half way between at 0.4 Å.", "With r²SCAN+rVV10, VASP also relaxed the states that are stable or nearly so in a larger supercell, of 100 atoms whose images lie 15.1 Å apart, and corrected them likewise. That changed their energies by +0.18 eV at 0 and +0.05 eV at −1. DD-RSH-CAM wasn't run in that cell, and its energies at those charges are given the same changes.", "As the Fermi level rises through the gap, the defect's charge goes from 0 to −1. (0/−1) isn't settled: at a charge of 0, a further hole may well be held like the one before it, but this method can't show by how much. It isn't known whether the defect can turn positive.", "Counting from the valence-band top, the study from r²SCAN+rVV10's energies, in HSE06's gap of 0.6 eV, has (0/−1) not settled.", "At a charge of −1, with five unpaired electrons and 97% of the atoms' spin on one Mn, it has 6 Te at 2.97 to 3.17 Å, where Sb had 6 Te at 2.95 to 3.20 Å.", "In DD-RSH-CAM some of the charge is in a band at a charge of +4, +2, 0 and −2, so those are left out.", "The defect's own relaxation in DD-RSH-CAM gained 0.09 eV at −1.", "These further numbers aren't settled. A state at a charge of 0 isn't counted, since some of the charge is in a band. If it is counted, then by DD-RSH-CAM's own states, at +4, +2, 0, −1 and −2, (0/−1) lies 0.25 eV inside the valence band. The energy of so spread a hole depends on the cell. At its one k-point, the perfect crystal's highest filled level lies 0.21 eV below the valence-band top, and the hole gains up to 0.06 eV by exchange with itself."]}, "run_times": {"this_property": ["Our DFT code, r²SCAN DFPT permittivity and Born charges with their ground state (10 atoms, 120 k-points, further k-points of its own for the field's response): 3.1 min on 16 vCPUs (AMD EPYC).", "Our DFT code, RPA@r²SCAN dielectric matrix at one q-point with its ground state (10 atoms, 2 k-points, 1,418 empty bands, 150 eV screening cutoff): 35 s on 16 vCPUs (AMD EPYC).", "Our DFT code, DD-RSH-CAM single point (10 atoms, 50 k-points): 3.5 min on 16 vCPUs (AMD EPYC).", "Our DFT code, DD-RSH-CAM's screened stand-in single point with band energies (10 atoms, 50 k-points, bands at 8 k-points): 4.7 min on 16 vCPUs (AMD EPYC).", "Our DFT code, r²SCAN single point, 2 runs (10 atoms): 9 s (30 k-points) and 19 s (120 k-points) on 4 vCPUs (AMD EPYC).", "Our DFT code, r²SCAN single point with band energies (10 atoms, 72 k-points, bands at 124 k-points): 15 s on 16 vCPUs (AMD EPYC).", "Our DFT code, r²SCAN single point with band energies, 3 runs (10 atoms): from 14 s (70 k-points, bands at 4 k-points) to 20 s (72 k-points, bands at 33 k-points) on 4 vCPUs (AMD EPYC), summing to 49 s.", "Our DFT code, HSE06 single point with band energies (10 atoms, 50 k-points, bands at 7 k-points): 4.8 min on 16 vCPUs (AMD EPYC).", "Our DFT code, r²SCAN DFPT permittivity and Born charges with their ground state (10 atoms, 30 k-points): 2.0 min on 16 vCPUs (AMD EPYC).", "Our DFT code, r²SCAN DFPT Γ-point phonons with their ground state (10 atoms, 30 k-points): 6.3 min on 16 vCPUs (AMD EPYC).", "pydefect, finite-size charge corrections, 55 runs: 2 to 4 s each on 4 vCPUs, summing to 2.6 min.", "Its runs, timed or not, include those on the perfect crystal, and the semilocal search for the defect's structures."]}}